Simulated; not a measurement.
{"formula": "RuRhZnSi", "space_group": "F-43m", "property": "plasma frequency and Fermi velocity", "method": {"name": "r²SCAN", "program": "The DFT code and BoltzTraP2 26.3.1", "known_error": "In our tests on 28 metals, its plasma frequencies missed the measured ones by 13% in the median and were mostly too high, most of all in the magnets Fe and FeSn, at 1.7 and 2.6 times the measured."}, "notes": ["BoltzTraP2 interpolated the bands from 145 irreducible k-points. The sums over the Fermi surface are at 300 K, without spin–orbit coupling. The plasma frequency is Drude's, unscreened. All electrons are taken to have one mean free path λ, which isn't calculated. Correlations that make electrons heavier are left out."], "values": {"plasma_frequency_eV": 6.37, "rms_fermi_velocity_1e5_m_per_s": 9.04, "resistivity_times_mean_free_path_1e-16_ohm_m2": 11.0}, "structure": {"cell": {"a": 5.879}, "sites": [["Ru", "4a", 0, 0, 0], ["Rh", "4b", 0.5, 0.5, 0.5], ["Zn", "4c", 0.25, 0.25, 0.25], ["Si", "4d", 0.75, 0.75, 0.75]], "relaxed_in": "r²SCAN", "starting_structure": "a calculated one from the Alexandria database"}, "ground_state": {"method": "r²SCAN", "program": "dft", "energy_above_hull_meV_per_atom": 19, "magnetic_order": "none"}, "notes_on_the_results": {"notes": ["On their own k-mesh, these sums have 0.24 states per eV and atom at the Fermi level."]}, "run_times": {"this_property": ["r²SCAN single point with band energies, 3 runs (4 atoms, 1,024 k-points): from 5 s (bands at 145 k-points) to 14 s (bands at 320 k-points) on 4 vCPUs (AMD EPYC), summing to 25 s.", "BoltzTraP2, band interpolation and Boltzmann transport, 2 runs (4 atoms, 3 bands): 9 s (56 irreducible k-points) and 11 s (145 irreducible k-points) on 4 vCPUs (AMD EPYC).", "Together these used 3.0 vCPU-minutes."]}}